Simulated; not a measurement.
{"formula": "LaRhSn2", "space_group": "Cmcm", "property": "surface energy and work function", "of": {"face": "(0 0 1)", "termination": "LaRhSn2, with LaRhSn2 at 2.31 Å beneath it as cut"}, "method": {"name": "r²SCAN on a slab", "program": "dft", "known_error": "In our r²SCAN tests, work functions were 0.2 eV too low on average and up to 0.7 (37 faces of 16 crystals), and five elements' mean surface energies within 21% of measurement; compounds' are untested."}, "notes": ["The surface stress is rough: in our test on one face of a metal, it went from 0.8 to 1.9 N/m with the mesh and the thickness.", "The cut breaks 13.9 La–Sn (3.49 Å), 9.3 La–Rh (3.49 Å), 7.0 Sn–Sn (2.85 to 3.25 Å) and 4.6 Rh–Sn (2.66 Å) bonds per nm², for the two new faces together.", "The slab is bare and stoichiometric. A learned potential (PET-OMat) chose its cut and starting positions, from which r²SCAN relaxed it. A reconstruction may have been missed, and no other thickness was tried.", "The values leave out spin–orbit coupling."], "values": {"surface_energy_J_per_m2": 0.97, "work_function_eV": 4.0, "tensile_surface_stress_averaged_over_directions_N_per_m": 1.8, "outer_atoms_move_out_from_slab_middle_A": {"La": -0.29, "Rh": -0.18, "Sn": 0.15}}, "structure": {"cell": {"a": 4.576, "b": 18.861, "c": 4.618}, "sites": [["La", "4c", 0, 0.112, 0.25], ["Rh", "4c", 0, 0.3205, 0.25], ["Sn", "4c", 0, 0.4556, 0.25], ["Sn", "4c", 0, 0.7492, 0.25]], "relaxed_in": "r²SCAN", "starting_structure": "a calculated one from the Materials Project", "slab": {"atoms": 48, "thickness_A": 13.9, "surface_cell": {"a": 9.15, "b": 9.7, "gamma": 103.6}}}, "ground_state": {"method": "r²SCAN", "program": "dft", "energy_above_hull_meV_per_atom": 0, "magnetic_order": "none"}, "notes_on_the_results": {"notes": ["Relaxing doubles the face's cell."]}, "run_times": {"this_property": ["The learned potential PET-OMat, first guess at the structure, which DFT may not use (8 atoms): 15 s on 4 vCPUs (AMD EPYC).", "The learned potential PET-OMat, screening and relaxations of candidate slabs, 3 runs (at most 112 atoms): from 77 s (1 face) to 4.5 min (14 faces) on 16 vCPUs, summing to 7.2 min.", "r²SCAN relaxation in a fixed cell, 3 runs (cell with vacuum): from 24 s (16 atoms, 64 k-points, 5 steps) to 6.2 min (48 atoms, 16 k-points, 8 steps) on 16 vCPUs (AMD EPYC), summing to 7.4 min.", "r²SCAN single point, 6 runs: from 22 s (8 atoms, 1,008 k-points) to 2.8 min (48 atoms, 36 k-points, cell with vacuum) on 16 vCPUs (AMD EPYC), summing to 5.5 min.", "Together these used 5.4 vCPU-hours.", "These runs were for 3 cuts of its faces together."]}}